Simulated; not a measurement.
{"formula": "Ba2SnS3F2", "space_group": "Pnma", "property": "lattice thermal conductivity", "of": {"temperature_K": 300}, "method": {"name": "the phonons' Boltzmann equation with three-phonon, four-phonon and isotope scattering, and wave-like tunnelling between branches, on forces from r²SCAN", "program": "The DFT code, phono3py 4.13 and FourPhonon 1.3, with our own scripts for the force constants", "known_error": "In our test of r²SCAN near 300 K on 44 crystals that are bonded in three dimensions, it lay typically 13% above single crystals' measured values and 50% above polycrystals', and one in ten was off by a factor of 2."}, "notes": ["The conductivity is a mean over directions, for the perfect lattice as it is at 0 K, whether or not that survives to this temperature.", "The force constants were fitted to the forces in 46 randomly displaced supercells, with Born charges found by perturbation theory with r²SCAN.", "The strongest bonds set the cubic forces' share, which says little of a loosely held atom.", "The carriers' medians are weighted by the heat that each mode carries, and that of the free path needn't be the product of the other two. These medians follow whichever modes still carry the heat, so more scattering can raise them.", "Branches are counted from the lowest at each wavevector.", "The phonons' mesh has 147 wavevectors, and a listed mode's share of the heat is that of all its equivalent wavevectors together. The modes nearest Γ also stand for the longer waves that the mesh misses, so their shares, and those of the lowest frequencies, depend on the mesh.", "Tunnelling between branches is in the conductivity, and is left out of the shares of the heat and of the medians.", "The grains' walls are taken to scatter every phonon. The values by axis within one grain have the bulk crystal's tunnelling.", "An element's sites are numbered in the order in which the structure lists them.", "Wavevectors q are in the reciprocal axes of the conventional cell.", "The values leave out spin–orbit coupling.", "The remaining notes are on the crystal's structure and ground state.", "The gap in r²SCAN is typically 20 to 30% too narrow, by our tests."], "structure": {"cell": {"a": 6.255, "b": 19.333, "c": 6.361}, "sites": [["Ba", "8d", 0.247, 0.076, -0.0025], ["Sn", "4c", 0.3431, 0.25, 0.5838], ["S", "4c", 0.2368, 0.25, 0.9584], ["S", "8d", 0.2568, 0.6373, -0.0159], ["F", "8d", 0.0009, 0.4993, 0.2528]], "relaxed_in": "r²SCAN", "starting_structure": "a measured one from the Crystallography Open Database"}, "values": {"conductivity_W_per_m_K": 2.5, "conductivity_by_axis_W_per_m_K": {"a": 3.0, "b": 2.4, "c": 2.0}, "isotopically_pure_conductivity_W_per_m_K": 2.5, "conductivity_in_100_nm_grains_W_per_m_K": 1.6, "conductivity_by_axis_within_one_100_nm_grain_W_per_m_K": {"a": 2.1, "b": 1.4, "c": 1.4}, "frequency_below_which_heat_is_carried_in_100_nm_grains_cm-1": {"50%": 47, "90%": 120}, "percent_of_heat_by_the_lowest_three_branches_in_100_nm_grains": 46, "lattice_thermal_diffusivity_mm2_per_s": 1.5, "isochoric_heat_capacity_MJ_per_m3_K": 1.6, "heat_carriers": {"median_free_path_nm": 42, "median_speed_km_per_s": 2.1, "median_lifetime_ps": 16, "percent_of_heat_capacity_that_carries_half_the_heat": 0.66}, "frequency_below_which_heat_is_carried_cm-1": {"50%": 37, "90%": 92}, "percent_of_heat_by_frequency_cm-1": {"0 to 20": 17, "20 to 40": 40, "40 to 60": 23, "60 to 80": 8, "80 to 100": 5, "100 to 120": 2, "120 to 140": 1, "140 to 160": 0, "160 to 180": 0, "180 to 200": 1, "over 200": 4}, "percent_of_heat_by_branch": {"1": 22, "2": 20, "3": 16, "4": 8, "5": 10, "6": 3, "7 to 96": 22}, "modes_that_carry_the_most_heat": [{"branch": 3, "at": "q = (0, 1/3, 0)", "equivalent_wavevectors": 2, "frequency_cm-1": 24, "speed_km_per_s": 4.1, "lifetime_ps": 71, "percent_of_heat": 5.6}, {"branch": 1, "at": "q = (1/7, 0, 0)", "equivalent_wavevectors": 2, "frequency_cm-1": 16, "speed_km_per_s": 2.2, "lifetime_ps": 120, "percent_of_heat": 3.6}, {"branch": 1, "at": "q = (0, 0, 1/7)", "equivalent_wavevectors": 2, "frequency_cm-1": 16, "speed_km_per_s": 2.1, "lifetime_ps": 120, "percent_of_heat": 3.5}, {"branch": 3, "at": "q = (1/7, 0, 0)", "equivalent_wavevectors": 2, "frequency_cm-1": 32, "speed_km_per_s": 4.0, "lifetime_ps": 27, "percent_of_heat": 3.0}, {"branch": 2, "at": "q = (0, 1/3, 1/7)", "equivalent_wavevectors": 4, "frequency_cm-1": 21, "speed_km_per_s": 2.3, "lifetime_ps": 55, "percent_of_heat": 2.9}, {"branch": 2, "at": "q = (0, 1/3, 0)", "equivalent_wavevectors": 2, "frequency_cm-1": 14, "speed_km_per_s": 2.5, "lifetime_ps": 100, "percent_of_heat": 2.9}, {"branch": 5, "at": "q = (1/7, 1/3, 0)", "equivalent_wavevectors": 4, "frequency_cm-1": 40, "speed_km_per_s": 4.0, "lifetime_ps": 17, "percent_of_heat": 2.9}, {"branch": 5, "at": "q = (1/7, 1/3, 1/7)", "equivalent_wavevectors": 8, "frequency_cm-1": 47, "speed_km_per_s": 3.5, "lifetime_ps": 12, "percent_of_heat": 2.7}], "heat_capacity_weighted_anharmonic_linewidth_percent_of_frequency": 2.1, "cubic_forces_at_classical_thermal_displacements_percent_of_harmonic": 21, "four_phonon_percent_of_heat_carrying_phonons_scattering": 6, "tunnelling_percent_of_conductivity": 7}, "ground_state": {"method": "r²SCAN", "program": "dft", "energy_above_hull_meV_per_atom": 0, "magnetic_order": "none"}, "notes_on_the_results": {"notes": ["The conductivity would be 6% higher without four-phonon scattering, and unchanged in the relaxation-time approximation.", "Our own correction for the longest sound waves, which phono3py's mesh samples poorly, gives 16% of the conductivity.", "Tunnelling isn't calculated again for the mean values without four-phonon scattering, with one isotope of each element and in grains, but is held at 0.17 W/(m K).", "By the fitted force constants, the lowest optical mode at Γ is 34 cm⁻¹, moving the atoms mostly along c, with 80% of its kinetic energy on Ba and 10% on F; and the lowest mode of the waves that double the cell, at q = (0, 1/2, 0), is 20 cm⁻¹, moving the atoms mostly along c, with 56% of its kinetic energy on Ba, 20% on Sn and 17% on S (12% on S2). Under 40 cm⁻¹ the fit can be off by tens of cm⁻¹, and can hide a weak instability.", "A separate calculation of its harmonic spectrum, by frozen waves, found no imaginary mode at its own wavevectors."]}, "run_times": {"this_property": ["Drawing of randomly displaced supercells: 2 s on 4 vCPUs (AMD EPYC).", "r²SCAN single point, 50 runs: from 11 s (96 atoms, 2 k-points) to 68 s (160 atoms, 3 k-points) on 16 vCPUs, summing to 21 min.", "r²SCAN DFPT permittivity and Born charges with their ground state (32 atoms, 18 k-points, further k-points of its own for the field's response): 1.8 min on 16 vCPUs (Intel Xeon).", "phono3py and FourPhonon, phonon Boltzmann transport with three-phonon scattering and randomly sampled four-phonon processes, after a fit of force constants to given forces (32 atoms, 147 three-phonon q-points): 9.8 min on 16 vCPUs (AMD EPYC).", "Together these used 8.7 vCPU-hours."]}}